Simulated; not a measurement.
{"formula": "Ag2HgICl3", "space_group": "Cm", "property": "relaxed structure and formation energy", "method": {"name": "r²SCAN+rVV10", "program": "dft"}, "notes": ["The values with spin–orbit coupling rest on a further run, with no atom moved. All the others leave it out.", "The hull is built from a list of measured and predicted phases of these elements, in the same method. Most of those were relaxed by a learned potential and then loosely by DFT, which in a few left the potential's cell as it was.", "In our tests the cohesive energies of 22 transition metals missed by 0.4 eV per atom on average, and a compound carries its elements' errors in proportion.", "A label such as Ag1 counts that element's sites, in the structure's order.", "Our list of phases has no other structure of this formula, so none was compared.", "r²SCAN+rVV10 puts Cu's and Ag's filled d levels too high, so such a compound's gap is typically 1 to 2 eV too narrow, and can close."], "values": {"formation_energy_eV_per_atom": -0.614, "energy_above_hull_meV_per_atom": 23, "cohesive_energy_eV_per_atom": 2.4, "band_gap_eV": 1.3, "gap_is_direct": false, "least_direct_gap_eV": 1.37, "density_g_per_cm3": 6.01, "volume_Å3_per_atom": 25.62, "magnetic_order": "none", "formation_energy_with_spin_orbit_eV_per_atom": -0.606, "band_gap_with_spin_orbit_eV": 1.25, "least_direct_gap_with_spin_orbit_eV": 1.31, "dimensions_of_bonding": 3, "is_polar": true, "nearest_neighbours_Å": {"Hg–Cl": 2.44, "Ag–Cl": 2.58, "Hg–I": 2.69}, "neighbours": {"Ag1": "4 Cl (1 at 2.58, 1 at 2.65 and 2 at 2.94 Å), 2 I at 3.01 Å and 1 Ag at 3.19 Å [AgCl₄I₂ octahedron, uneven bonds, angles 86 to 93°]", "Ag2": "5 Cl (1 at 2.63, 2 at 2.71 and 2 at 2.93 Å), 1 I at 3.02 Å and 1 Ag at 3.19 Å [AgCl₅I octahedron, uneven bonds, angles 82 to 102°]", "Hg": "5 Cl (1 at 2.44, 2 at 2.87 and 2 at 3.11 Å) and 1 I at 2.69 Å", "I": "1 Hg at 2.69 Å and 3 Ag (2 at 3.01 and 1 at 3.02 Å)", "Cl1": "2 Ag at 2.63 and 2.65 Å and 2 Hg at 2.87 Å", "Cl2": "1 Hg at 2.44 Å and 4 Ag (2 at 2.93 and 2 at 2.94 Å)", "Cl3": "3 Ag (1 at 2.58 and 2 at 2.71 Å) and 2 Hg at 3.11 Å"}, "shortest_distances_of_other_pairs_Å": {"Ag–Hg": 3.46}, "lowest_mixture_of_other_formulas": [{"formula": "AgCl", "space_group": "Fm-3m", "share_of_atoms": 0.571, "formation_energy_eV_per_atom": -0.673, "structure_is_from": "the Materials Project"}, {"formula": "HgCl2", "space_group": "Pnma", "share_of_atoms": 0.214, "formation_energy_eV_per_atom": -0.845, "structure_is_from": "the Materials Project"}, {"formula": "HgI2", "space_group": "Cmc2_1", "share_of_atoms": 0.214, "formation_energy_eV_per_atom": -0.332, "structure_is_from": "the Materials Project"}], "energy_above_that_mixture_meV_per_atom": 23}, "structure": {"cell": {"a": 13.54, "b": 4.215, "c": 6.785, "beta": 112.15}, "sites": [["Ag", "2a", 0, 0, 0], ["Ag", "2a", 0.2536, 0, 0.2186], ["Hg", "2a", 0.523, 0, 0.5308], ["I", "2a", 0.3707, 0, 0.695], ["Cl", "2a", 0.1386, 0, 0.8088], ["Cl", "2a", 0.6215, 0, 0.2941], ["Cl", "2a", 0.8784, 0, 0.2159]], "relaxed_in": "r²SCAN+rVV10", "before_relaxation": {"source": "a calculated one from the Open Quantum Materials Database", "space_group": "P1", "cell": {"a": 6.046, "b": 6.074, "c": 7.249, "alpha": 111.3, "beta": 112.42, "gamma": 92.28}, "sites": [["Ag", "1a", 0, 0, 0], ["Ag", "1a", 0.2402, 0.7442, 0.4907], ["Hg", "1a", 0.5031, 0.4822, 0.9863], ["I", "1a", 0.6399, 0.1365, 0.704], ["Cl", "1a", 0.1383, 0.6366, 0.7699], ["Cl", "1a", 0.3659, 0.3808, 0.2461], ["Cl", "1a", 0.8579, 0.8618, 0.2463]]}}, "notes_on_the_results": {"notes": ["DFT reaches this structure both by itself and after a learned potential has taken the relaxation's first steps. No distortion of lower symmetry was looked for, except any that an order of spins or orbitals brings, so the crystal may be unstable against one.", "The crystal's relaxation began in space group P1 with 7 atoms in the primitive cell, and ended within 0.03 Å of the higher symmetry of space group Cm.", "Through its 2 I and 4 Cl, Ag1 shares a face with 1 Ag, edges with 2 Ag and 4 Hg, and corners with 6 Ag (Ag–Cl/I–Ag 122 to 132°). Through its 1 I and 5 Cl, Ag2 shares faces with 1 Ag and 1 Hg, edges with 2 Ag, and corners with 6 Ag (Ag–Cl/I–Ag 122 to 132°) and 6 Hg. Through its 1 I and 5 Cl, Hg shares a face with 1 Ag, edges with 4 Ag and 2 Hg, and corners with 6 Ag.", "The formation energy is relative to fcc Ag, solid Hg, solid I₂ and Cl₂ molecules.", "No moments survive from a start with parallel spins.", "The band gap is indirect, from a point near k = (0.41, 0.1, 0) to Γ. At their nearest, the two edges' k-points lie 0.26 Å⁻¹ apart. The least direct gap lies at Γ. Here k is in the reciprocal axes of the conventional cell."], "on_the_method": {"known_error": "On compounds with a large volume per atom in our tests, it missed measured formation enthalpies by 0.06 eV per atom and volumes by 1.7% on average. Its competing phases and elements may have used any of our builds. Put on one zero, their energies agreed within 0.13 meV per atom in nine of ten, but about one magnetic run in fifty ended in another state."}}, "run_times": {"relaxation_and_ground_state": ["The learned potential PET-MAD, first guess at the structure, which DFT may not use (7 atoms): 12 s on 4 vCPUs (Intel Xeon).", "r²SCAN+rVV10 single point, 3 runs (7 atoms): from 9 s (45 k-points) to 35 s (48 k-points, spin-polarised) on 4 vCPUs (Intel Xeon), summing to 76 s.", "r²SCAN+rVV10 relaxation, 5 runs (7 atoms): from 8 s (45 k-points, 2 steps) to 28 s (36 k-points, 13 steps) on 16 vCPUs, summing to 80 s.", "r²SCAN+rVV10 single point with band energies (7 atoms, 60 k-points, bands at 212 k-points): 13 s on 16 vCPUs (Intel Xeon).", "r²SCAN+rVV10 single point with band energies (7 atoms, 60 k-points, bands at 60 k-points): 24 s on 4 vCPUs (Intel Xeon).", "r²SCAN+rVV10+SOC single point with band energies (7 atoms, 45 k-points, bands at 14 k-points): 15 s on 16 vCPUs (Intel Xeon).", "Together these used 36 vCPU-minutes."]}}